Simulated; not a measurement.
{"formula": "Ag2MgSiSe3S", "space_group": "Cm", "property": "point defect", "of": {"defect": "Mg vacancy"}, "method": {"name": "r²SCAN supercell at one k-point, searched from several starting structures in PBEsol, corrected for its size, and set against HSE06's band edges", "program": "VASP 6.6.1, with our DFT code for the band edges and the permittivity, and pydefect 0.10.1 for the correction", "known_error": "This sort of defect wasn't checked systematically, but donors' levels deeper than 0.1 eV were 0.4 eV from measured ones on average, and anion vacancies' 0.6 eV; formation energies were 0.5 eV off for Schottky and Frenkel pairs, nearly all in halides, and a like calculation of neutral oxygen vacancies was 0.8 eV off."}, "notes": ["Charges from +2 to −2 were calculated, in a supercell of 48 atoms whose images lie 10.8 Å apart. There, at one mean-value k-point, away from Γ, VASP relaxed 29 defect structures with PBEsol, and then, with r²SCAN, the best at each charge that the defect held. A relaxation stops, often at its first step in the second functional, once it is predicted to gain under 4 meV more in the first or 8 meV in the second, and that gain is counted. One that runs out of steps may have up to 50 meV left. The size correction (after Kumagai and Oba) uses a static permittivity of 8.3 to 8.6 by axis.", "Only the nearest neighbours are listed, so longer bonds may be left out.", "The remaining notes are on the crystal's structure and ground state.", "r²SCAN puts Cu's and Ag's filled d levels too high, so such a compound's gap is typically 0.6 to 1.1 eV too narrow, and can close."], "caution": "Some of these results are doubtful; see the notes after them.", "values": {"host_band_gap_eV": 1.9, "stable_charges": [0, -2], "further_charges_may_be_stable": true, "transition_levels": [{"charges": "0/-2", "above_valence_band_eV": 0.46, "below_conduction_band_eV": 1.45}], "formation_energy_with_fermi_level_at_valence_band_top_eV": {"+2": 1.65, "0": 1.43, "-2": 2.34}, "formation_energy_with_fermi_level_in_mid_gap_eV": 0.44, "growth_for_these_energies": {"favours_the_defect": "most", "chemical_potentials_from_elements_at_0_K_eV": {"Mg": -3.01}, "in_equilibrium_with": ["the phases into which the crystal would decompose, in its place", "elemental Se", "solid Mg₂SiSe₄ from the Materials Project", "solid SiSe₂ (structure by analogy)"]}, "opposite_growth": {"chemical_potentials_from_elements_at_0_K_eV": {"Mg": -2.47}, "in_equilibrium_with": ["the phases into which the crystal would decompose, in its place", "elemental Ag", "solid Ag₈SiSe₆ from Alexandria", "solid Mg₂SiSe₄ from the Materials Project", "solid SiSe₂ (structure by analogy)"], "adds_to_formation_energy_eV": 0.54}}, "structure": {"cell": {"a": 7.998, "b": 8.095, "c": 7.183, "beta": 123.52}, "sites": [["Ag", "4b", 0, 0.2327, 0], ["Mg", "2a", 0.4898, 0, 0.482], ["Si", "2a", 1.0006, 0, 0.4858], ["Se", "2a", 0.6573, 0, 0.2548], ["Se", "4b", 0.1082, 0.2273, 0.7121], ["S", "2a", 0.1167, 0, 0.2787]], "relaxed_in": "r²SCAN", "starting_structure": "a calculated one from the Open Quantum Materials Database"}, "ground_state": {"method": "r²SCAN", "program": "our DFT code", "energy_above_hull_meV_per_atom": 54, "magnetic_order": "none"}, "notes_on_the_results": {"notes": ["Aligned by the mean electrostatic potential, HSE06's valence-band top lies 0.41 eV below r²SCAN's, and its conduction-band bottom 0.16 eV above r²SCAN's, whose gap is 1.34 eV with the supercell's settings. Unless it is said below, a deep level stays put while those edges move, so its depth changes by that edge's shift.", "The level (0/−2) is where those two charges cross, but the charge −1 may be stable between them, since no state was found that holds its hole, but with a calculated band mass of 0.86 free-electron masses that would be bound too tightly for a hydrogen-like model. The charge of 0 may not be stable at all, since the state at a charge of −1 may lie lower. No positive state was found to be stable in the gap (though the crossing (+2/0) lies only 0.11 eV inside the valence band).", "At a charge of −2, its nearest S (at first 2.49 Å away) moves by under 0.05 Å on average, and its 3 nearest Se (at first 2.61 Å away) move about 0.15 Å inwards. At a charge of 0, its nearest S (at first 2.49 Å away) moves about 0.1 Å inwards, and its 3 nearest Se (at first 2.61 Å away) move by 0.1 to 0.6 Å inwards, and two Se have formed a bond of 2.42 Å.", "At a charge of +2 it or the atoms near it can rearrange, but the best such structure that was found misses being stable by 0.22 eV where it comes nearest: one Se atom nearby moves 3.2 Å, into the empty site, and then has 2 Se at 2.37 to 2.52 Å and 1 S at 2.78 Å.", "These energies put the crystal 54 meV per atom above its competing phases of other formulas, so it is taken as level with them, which narrows the chemical potentials' range or fixes them.", "At a charge of +2, +1 and 0 at least one starting structure didn't settle, or rearranged the whole cell, and is left out. At a charge of 0 or above, the vacancy's holes can bond the anions around it in many ways. So further starting structures brought those anions together, or moved one towards the empty site. The most promising new structures, if any, were also relaxed in r²SCAN, and count where it finds them clearly lower. A still lower one isn't ruled out.", "These further numbers aren't settled. With a calculated band mass of 0.86 free-electron masses, a hydrogen-like model would bind the hole at a charge of −1 by roughly 0.65 eV, though it doesn't hold for so tight an orbit.", "With the Fermi level less than 0.73 eV below the conduction-band bottom its energy is below zero, so it would form until it had pushed the Fermi level back. No growth is in equilibrium with so unstable a crystal. Its own atoms' chemical potentials are on average 0.05 eV higher than those that are used, and one element's may be many times that, which would shift the formation energies, but not the levels."]}, "run_times": {"this_property": ["Our DFT code, r²SCAN single point (8 atoms, 60 k-points): 12 s on 4 vCPUs (AMD EPYC).", "Our DFT code, HSE06 single point with band energies (8 atoms, 75 k-points, bands at 1 k-point): 1.7 min on 16 vCPUs (AMD EPYC).", "Our DFT code, r²SCAN single point with band energies (8 atoms, 100 k-points, bands at 4 k-points): 18 s on 4 vCPUs (AMD EPYC).", "Our DFT code, r²SCAN DFPT Γ-point phonons, permittivity and Born charges with their ground state (8 atoms, 128 k-points, further k-points of its own for the field's response): 88 s on 16 vCPUs (AMD EPYC).", "pydefect, finite-size charge corrections, 22 runs: 2 to 4 s each on 4 vCPUs, summing to 65 s.", "Its runs, timed or not, include those on the perfect crystal, and any on an element, but not those behind its hull of competing phases."]}}